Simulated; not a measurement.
{"formula": "C11H15ClN2O3S", "space_group": "P-1", "property": "spin–orbit splittings at the band edges", "method": {"name": "r²SCAN with spin–orbit coupling", "program": "dft", "known_error": "In our tests on 11 semiconductors with no atom heavier than tellurium, r²SCAN's split-off energies were typically 5% under the measured ones (in Carrier and Wei, arXiv:cond-mat/0403409), while its gaps are usually too narrow, and its spin splittings have had only one test against measurement (Sakano et al., arXiv:1205.3005)."}, "notes": ["The bands, and so the gap, were made self-consistent with spin–orbit coupling, with no atom moved.", "The crystal has an inversion, which with time reversal keeps every level twofold, so no band's spins are split.", "Coordinates of k are in the reciprocal axes of the conventional cell.", "The remaining notes are on the crystal's structure and ground state.", "In a crystal of molecules, the gap in r²SCAN+rVV10 was typically 35 to 45% narrower than by G₀W₀ in our tests."], "values": {"r²SCAN_gap_without_the_coupling_eV": 3.68, "r²SCAN_gap_with_the_coupling_eV": 3.68, "valence_top_at": "Γ", "conduction_bottom_at": "zone-boundary point k = (0.5, 0, −0.5)", "valence_spin_splitting_meV": 0, "valence_spin_splitting_coefficient_α_eV_Å": 0, "conduction_spin_splitting_meV": 0, "conduction_spin_splitting_coefficient_α_eV_Å": 0}, "structure": {"cell": {"a": 8.347, "b": 8.444, "c": 10.254, "alpha": 75.62, "beta": 85.82, "gamma": 62.54}, "sites": [["C", "2i", -0.0034, 0.1259, 0.0978], ["C", "2i", 0.0638, 0.4424, 0.8061], ["C", "2i", 0.1077, 0.315, 0.9316], ["C", "2i", 0.1436, 0.0195, 0.7178], ["C", "2i", 0.1727, 0.8888, 0.8559], ["C", "2i", 0.1906, 0.4931, 0.7409], ["C", "2i", 0.2796, 0.1821, 0.5408], ["C", "2i", 0.2796, 0.2427, 0.9933], ["C", "2i", 0.3101, 0.0443, 0.6743], ["C", "2i", 0.3627, 0.4166, 0.8016], ["C", "2i", 0.4053, 0.2941, 0.9278], ["H", "2i", 0.0715, 0.4963, 0.2391], ["H", "2i", 0.0304, 0.1535, 0.7198], ["H", "2i", 0.105, 0.9684, 0.6436], ["H", "2i", 0.1531, 0.6506, 0.0525], ["H", "2i", 0.1549, 0.5939, 0.6449], ["H", "2i", 0.1641, 0.3148, 0.5412], ["H", "2i", 0.2117, 0.9388, 0.931], ["H", "2i", 0.2834, 0.7519, 0.8579], ["H", "2i", 0.2531, 0.805, 0.2798], ["H", "2i", 0.3133, 0.15, 0.092], ["H", "2i", 0.3488, 0.0962, 0.7484], ["H", "2i", 0.373, 0.6837, 0.4333], ["H", "2i", 0.3984, 0.2017, 0.5113], ["H", "2i", 0.4249, 0.9127, 0.67], ["H", "2i", 0.4633, 0.7593, 0.0236], ["O", "2i", 0.1472, 0.0108, 0.1491], ["O", "2i", 0.3736, 0.515, 0.1684], ["O", "2i", 0.4377, 0.6412, 0.6174], ["N", "2i", 0.0267, 0.7294, 0.0078], ["N", "2i", 0.3271, 0.6796, 0.3453], ["S", "2i", 0.4709, 0.5226, 0.2759], ["Cl", "2i", 0.2272, 0.1097, 0.4038]], "relaxed_in": "r²SCAN+rVV10", "starting_structure": "a measured one from the Crystallography Open Database"}, "ground_state": {"method": "r²SCAN+rVV10", "program": "dft", "energy_above_hull_meV_per_atom": 202, "magnetic_order": "none"}, "notes_on_the_results": {"notes": ["Without the coupling, neither edge is a threefold level that lies clear of the other bands, so no split-off energy is given.", "The remaining notes are on the crystal's structure and ground state.", "Its volume ends 7% smaller than in the measured structure from which it began. The calculation leaves out thermal and zero-point expansion."]}, "run_times": {"this_property": ["r²SCAN single point, 2 runs (66 atoms): 15 s (18 k-points) and 26 s (75 k-points) on 16 vCPUs.", "r²SCAN single point with band energies, 2 runs (66 atoms, 18 k-points): 14 s (bands at 31 k-points) and 32 s (bands at 97 k-points) on 16 vCPUs (AMD EPYC).", "r²SCAN+SOC single point with band energies (66 atoms, 18 k-points, with a search for the band edges over many further k-points): 20 s on 16 vCPUs (AMD EPYC).", "Together these used 29 vCPU-minutes."]}}